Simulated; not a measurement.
{"formula": "Y2MnGe4O12", "space_group": "Cmme", "property": "relaxed structure and formation energy", "method": {"name": "r²SCAN+U (U = 1.7 eV on Mn)", "program": "dft", "known_error": "On oxides and halides with a U in our tests, it missed measured formation enthalpies by 0.03 eV per atom and volumes by 1% on average. Its competing phases and elements may have used any of our builds. Put on one zero, their energies agreed within 0.13 meV per atom in nine of ten, but about one magnetic run in fifty ended in another state."}, "notes": ["A learned potential took the relaxation's first steps, and DFT finished it. No distortion of lower symmetry was looked for, except any that an order of spins or orbitals brings, so the crystal may be unstable against one.", "The hull is built from a list of measured and predicted phases of these elements, in the same method. Most of those were relaxed by a learned potential and then loosely by DFT, which in a few left the potential's cell as it was.", "The energies of the metals with a U, and of O₂, F₂ and Cl₂, each have a shift that is fitted to measured formation enthalpies.", "A label such as Y1 counts that element's sites, in the structure's order.", "Our list of phases has no other structure of this formula, so none was compared.", "The relaxed crystal is itself among the listed phases, one from the Materials Project.", "In our tests on oxides of divalent Mn or Ni, the gap in r²SCAN with a U was mostly too narrow, by up to 1.8 eV.", "r²SCAN+U can choose the wrong magnetic order, or give one to a crystal that really has none."], "caution": "Some of these results are doubtful; see the notes after them.", "structure": {"cell": {"a": 13.959, "b": 14.108, "c": 4.985}, "sites": [["Y", "4a", 0.25, 0, 0], ["Y", "4e", 0.25, 0.25, 0], ["Mn", "4c", 0, 0, 0], ["Ge", "16o", 0.1126, 0.1345, 0.4934], ["O", "8m", 0, 0.1323, 0.6619], ["O", "8n", 0.1242, 0.25, 0.3319], ["O", "16o", 0.1149, 0.0529, 0.2372], ["O", "16o", 0.1966, 0.1328, 0.7493]], "relaxed_in": "r²SCAN+U (U = 1.7 eV on Mn)", "before_relaxation": {"source": "a calculated one from the Materials Project", "space_group": "Cmme", "cell": {"a": 14.118, "b": 14.267, "c": 5.031}, "sites": [["Y", "4a", 0.25, 0, 0], ["Y", "4e", 0.25, 0.25, 0], ["Mn", "4c", 0, 0, 0], ["Ge", "16o", 0.1122, 0.1342, 0.4956], ["O", "8m", 0, 0.1307, 0.6694], ["O", "8n", 0.1219, 0.25, 0.332], ["O", "16o", 0.1156, 0.0526, 0.2395], ["O", "16o", 0.1962, 0.1332, 0.752]]}}, "values": {"formation_energy_eV_per_atom": -2.529, "energy_above_hull_meV_per_atom": 6, "band_gap_eV": 2.36, "gap_is_direct": false, "least_direct_gap_eV": 2.4, "density_g_per_cm3": 4.84, "volume_Å3_per_atom": 12.92, "magnetic_order": "antiferromagnetic", "kind_of_order_is_decided_in_this_method": false, "net_moment_μB_per_formula_unit": 0.0, "dimensions_of_bonding": 3, "is_polar": false, "nearest_neighbours_Å": {"Ge–O": 1.72, "Mn–O": 2.13, "Y–O": 2.2}, "neighbours": {"Y1": "8 O (4 at 2.35 and 4 at 2.37 Å) [YO₈ square antiprism]", "Y2": "6 O (4 at 2.20 and 2 at 2.41 Å) [YO₆ octahedron, angles 82 to 98°]", "Mn": "6 O (4 at 2.13 and 2 at 2.51 Å) [MnO₆ octahedron, uneven bonds, angles 82 to 98°]", "Ge": "4 O at 1.72 to 1.82 Å [GeO₄ tetrahedron, angles 104 to 122°]", "O1": "2 Ge at 1.78 Å (124° apart) and 1 Mn at 2.51 Å", "O2": "2 Ge at 1.82 Å (127° apart) and 1 Y at 2.41 Å", "O3": "1 Ge at 1.72 Å, 1 Mn at 2.13 Å and 1 Y at 2.35 Å", "O4": "1 Ge at 1.73 Å and 2 Y at 2.20 and 2.37 Å"}, "shortest_distances_of_other_pairs_Å": {"Ge–Ge": 3.14, "Mn–Ge": 3.48, "Y–Mn": 3.49, "Y–Ge": 3.52, "Y–Y": 3.53}, "lowest_mixture_of_other_formulas": [{"formula": "Y2Ge2O7", "space_group": "Fd-3m", "share_of_atoms": 0.579, "formation_energy_eV_per_atom": -2.948, "structure_is_from": "the Materials Project"}, {"formula": "MnGeO3", "space_group": "R-3", "share_of_atoms": 0.263, "formation_energy_eV_per_atom": -1.996, "structure_is_from": "the Materials Project"}, {"formula": "GeO2", "space_group": "P4_2/mnm", "share_of_atoms": 0.158, "formation_energy_eV_per_atom": -1.917, "structure_is_from": "the Materials Project"}], "energy_above_that_mixture_meV_per_atom": 6}, "notes_on_the_results": {"notes": ["The lowest orders that were compared lie within 1 meV per magnetic atom of each other, so in this method the crystal would order only below about 10 K, if at all, unless other pairs of spins couple more strongly.", "Through its 8 O, Y1 shares edges with 2 Y and 2 Mn, and corners with 8 Ge. Through its 6 O, Y2 shares edges with 2 Y, and corners with 8 Ge. Through its 6 O, Mn shares edges with 2 Y, and corners with 8 Ge. Through its 4 O, Ge shares corners with 4 Y, 2 Mn and 2 Ge (Ge–O–Ge 124 to 127°).", "The formation energy is relative to hcp Y (ferromagnetic in r²SCAN, unlike the real metal; the moments lower that metal by about 40 meV per Y atom), Mn's fitted energy, diamond Ge and O₂'s fitted energy.", "The magnetic order is undecided, since the lowest states are too close to rank with confidence.", "The gap depends on the order: in r²SCAN+U and on the same k-points, another state, with a net moment of 5.0 μB per formula unit, has a gap that is 0.06 eV narrower.", "Occupations of the d shells' natural orbitals, out of 1 for each spin, with U = 1.7 eV on Mn: Mn, majority 1.00 × 3, 0.99, 0.98 and minority 0.10, 0.05, 0.03, 0.02 × 2.", "The band gap is indirect, from the zone-boundary point k = (0, 1, 0) to Γ. The least direct gap lies at Γ. Here k is in the reciprocal axes of the conventional cell."]}, "run_times": {"relaxation_and_ground_state": ["The learned potential PET-OMat, first guess at the structure, which DFT may not use (38 atoms): 14 s on 4 vCPUs (AMD EPYC).", "r²SCAN+U single point, 16 runs (spin-polarised): from 13 s (38 atoms, 32 k-points, light settings) to 40 s (76 atoms, 16 k-points, light settings) on 16 vCPUs (AMD EPYC), summing to 5.9 min.", "r²SCAN+U relaxation (38 atoms, 24 k-points, spin-polarised, 5 steps): 31 s on 16 vCPUs (AMD EPYC).", "r²SCAN+U single point with band energies, 2 runs (38 atoms, 80 k-points, spin-polarised): 38 s (bands at 22 k-points) and 63 s (bands at 66 k-points) on 16 vCPUs (AMD EPYC).", "Together these used 2.2 vCPU-hours."]}}